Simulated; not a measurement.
{"formula": "Gd2Cu2Tl", "space_group": "Cmmm", "property": "relaxed structure and formation energy", "method": {"name": "r²SCAN", "program": "our DFT code", "known_error": "On alloys and other crystals with few anions or none in our tests, it missed measured formation enthalpies by 0.05 eV per atom and volumes by 1.5% on average. Its competing phases and elements may have used any of our builds. Put on one zero, their energies agreed within 0.13 meV per atom in nine of ten, but about one magnetic run in fifty ended in another state."}, "notes": ["A learned potential took the relaxation's first steps, and DFT finished it. No distortion of lower symmetry was looked for, except any that an order of spins or orbitals brings, so the crystal may be unstable against one.", "The values with spin–orbit coupling rest on a further run, with no atom moved and the spins started along c. All the others leave it out. In our tests on six compounds, our DFT code and VASP differed by 0.01 eV per atom on average in the coupling's effect on the formation energy.", "The hull is built from a list of measured and predicted phases of these elements, in the same method. Most of those were relaxed by a learned potential and then loosely by DFT, which in a few left the potential's cell as it was.", "In our tests the cohesive energies of 22 transition metals missed by 0.4 eV per atom on average, and a compound carries its elements' errors in proportion.", "Without spin–orbit coupling, which lowers free atoms of Tl, Pb, Bi and Po, the cohesive energy is too high.", "The states at the Fermi level are averaged over about 0.1 eV.", "The formation energy is relative to ferromagnetic hcp Gd, fcc Cu and hcp Tl.", "Our list of phases has no other structure of this formula, so none was compared.", "r²SCAN can choose the wrong magnetic order in a metal."], "structure": {"cell": {"a": 4.194, "b": 14.11, "c": 3.719}, "sites": [["Gd", "4i", 0, 0.1343, 0], ["Cu", "4j", 0, 0.2975, 0.5], ["Tl", "2c", 0.5, 0, 0.5]], "relaxed_in": "r²SCAN", "before_relaxation": {"source": "a calculated one, made by putting other elements into a structure from the Materials Project or the Crystallography Open Database and relaxing it with the learned potential PET-OMat", "space_group": "Cmmm", "cell": {"a": 4.323, "b": 14.345, "c": 3.613}, "sites": [["Gd", "4i", 0, 0.1327, 0], ["Cu", "4j", 0, 0.2958, 0.5], ["Tl", "2c", 0.5, 0, 0.5]]}}, "values": {"formation_energy_eV_per_atom": -0.317, "energy_above_hull_meV_per_atom": 0, "cohesive_energy_eV_per_atom": 3.9, "band_gap_eV": 0.0, "states_at_fermi_level_per_eV_per_atom": 0.69, "unenhanced_sommerfeld_coefficient_mJ_per_K2_per_mol_of_atoms": 1.61, "density_g_per_cm3": 9.75, "volume_Å3_per_atom": 22.01, "magnetic_order": "ferromagnetic", "kind_of_order_is_decided_in_this_method": true, "net_moment_μB_per_formula_unit": 15.17, "formation_energy_with_spin_orbit_eV_per_atom": -0.341, "band_gap_with_spin_orbit_eV": 0.0, "states_at_fermi_level_with_spin_orbit_per_eV_per_atom": 0.68, "dimensions_of_bonding": 3, "is_polar": false, "nearest_neighbours_Å": {"Cu–Cu": 2.49, "Cu–Tl": 2.86, "Gd–Cu": 2.96}, "neighbours": {"Gd": "6 Cu at 2.96 Å, 4 Tl at 3.38 Å and 5 Gd (2 at 3.72, 1 at 3.79 and 2 at 3.88 Å)", "Cu": "2 Cu at 2.49 Å (115° apart), 1 Tl at 2.86 Å and 6 Gd at 2.96 Å", "Tl": "2 Cu at 2.86 Å (180° apart) and 8 Gd at 3.38 Å"}, "shortest_distances_of_other_pairs_Å": {"Tl–Tl": 3.72}, "lowest_mixture_of_other_formulas": [{"formula": "GdCu2", "space_group": "Imma", "share_of_atoms": 0.6, "formation_energy_eV_per_atom": -0.202, "structure_is_from": "the Materials Project"}, {"formula": "GdTl", "space_group": "P4/mmm", "share_of_atoms": 0.4, "formation_energy_eV_per_atom": -0.479, "structure_is_from": "the Materials Project"}], "energy_above_that_mixture_meV_per_atom": -5}, "notes_on_the_results": {"notes": ["The relaxed crystal is itself among the listed phases, one from Alexandria."]}, "run_times": {"relaxation_and_ground_state": ["The learned potential PET-OMat, first guess at the structure, which DFT may not use (5 atoms): 11 s on 4 vCPUs (AMD EPYC).", "Our DFT code, r²SCAN single point, 11 runs (spin-polarised): from 6 s (5 atoms, 80 k-points) to 1.9 min (10 atoms, 224 k-points, light settings) on 4 vCPUs, summing to 4.8 min.", "Our DFT code, r²SCAN single point, 5 runs (10 atoms, spin-polarised, light settings): from 14 s (240 k-points) to 39 s (288 k-points) on 16 vCPUs (Intel Xeon), summing to 2.0 min.", "Our DFT code, r²SCAN single point, 2 runs (10 atoms, spin-polarised): 3 s (280 k-points, light settings) and 3 s (384 k-points) on one H100 GPU.", "Our DFT code, r²SCAN relaxation (5 atoms, 336 k-points, spin-polarised, 6 steps): 35 s on 4 vCPUs (Intel Xeon 6975P-C).", "Our DFT code, r²SCAN relaxation, 2 runs (spin-polarised, 6 steps): 5 s (5 atoms, 768 k-points) and 5 s (10 atoms, 384 k-points) on one H100 GPU.", "Our DFT code, r²SCAN single point with band energies (5 atoms, 768 k-points, bands at 330 k-points, spin-polarised): 17 s on 16 vCPUs (Intel Xeon).", "Our DFT code, r²SCAN single point with density of states (5 atoms, 160 k-points, 1,280-point k-mesh for the density of states, spin-polarised): 96 s on 4 vCPUs (AMD EPYC 7R43).", "Our DFT code, r²SCAN+SOC single point with density of states (5 atoms, 160 k-points, 1,280-point k-mesh for the density of states): 89 s on 4 vCPUs (Intel Xeon 6975P-C).", "Together these used 72 vCPU-minutes and 16 s of an H100."]}}